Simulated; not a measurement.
{"formula": "Ca4Pd3Bi8", "space_group": "P-4m2", "property": "Bader charges", "method": {"name": "r²SCAN+rVV10, with Bader's analysis of the density", "program": "our DFT code", "known_error": "In our tests on over 100 crystals, our DFT code's and VASP's mean charges of an element differed by 0.01 e in the median, and by about 0.3 e at most, in perchlorates, where our DFT code's match a calculation with all the electrons."}, "notes": ["Sites are numbered by element in the order of the structure's list, and are given only where an element's atoms differ by 0.05 e or more.", "A Bader charge is not an oxidation state: in a salt it's usually smaller, and in an alloy it also counts how the atoms share the space.", "Our own script averages the atoms' charges, and gives any maximum of the density on a bond between two like atoms of a non-metal or metalloid to those atoms.", "Electrons between the atoms, as in an electride, count as an atom's unless the density has a maximum there.", "The values leave out spin–orbit coupling."], "structure": {"cell": {"a": 4.623, "c": 19.024}, "sites": [["Ca", "2g", 0, 0.5, 0.1176], ["Ca", "2g", 0, 0.5, 0.6119], ["Pd", "1a", 0, 0, 0], ["Pd", "1b", 0.5, 0.5, 0], ["Pd", "1c", 0.5, 0.5, 0.5], ["Bi", "2e", 0, 0, 0.2546], ["Bi", "2f", 0.5, 0.5, 0.251], ["Bi", "2g", 0, 0.5, 0.4258], ["Bi", "2g", 0, 0.5, 0.9185]], "relaxed_in": "r²SCAN+rVV10", "starting_structure": "a calculated one from the Alexandria database"}, "values": {"mean_charges_e": {"Ca": 1.38, "Pd": -0.74, "Bi": -0.41}, "charges_of_unlike_sites_e": {"Pd1": -0.67, "Pd2": -0.67, "Pd3": -0.89, "Bi1": -0.49, "Bi2": -0.52, "Bi3": -0.45, "Bi4": -0.18}, "mean_basin_volumes_Å3": {"Ca": 14.6, "Pd": 22.6, "Bi": 35.1}}, "ground_state": {"method": "r²SCAN+rVV10", "program": "our DFT code", "energy_above_hull_meV_per_atom": 58, "magnetic_order": "none"}, "run_times": {"this_property": ["Our DFT code, r²SCAN+rVV10 single point with Bader charges (15 atoms, 256 k-points): 17 s on 16 vCPUs (AMD EPYC)."]}}